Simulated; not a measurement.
{"formula": "Cs2CuCdCl6", "space_group": "I4/mmm", "property": "magnetic ground state among collinear orders", "method": {"name": "r²SCAN+rVV10", "program": "dft", "known_error": "On insulators without a U in our tests, it told rightly whether a magnet has a net moment or is an antiferromagnet in 124 of 135, missed measured ordered moments by 0.4 μB on average, and gave an order to 9 of 22 that really have none. Its competing phases and elements may have used any of our builds. Put on one zero, their energies agreed within 0.13 meV per atom in nine of ten, but about one magnetic run in fifty ended in another state."}, "notes": ["The moments are spins alone, and a site's is that within a sphere whose radius is about 0.4 of its atom's shortest bond.", "A label such as Cl2 counts that element's sites, in the structure's order.", "Without a U, the gap in r²SCAN+rVV10 of a compound with moments on an open d shell can be several times too narrow."], "caution": "Some of these results are doubtful; see the notes after them.", "structure": {"cell": {"a": 7.106, "c": 10.616}, "sites": [["Cs", "4d", 0, 0.5, 0.25], ["Cu", "2a", 0, 0, 0], ["Cd", "2b", 0, 0, 0.5], ["Cl", "4e", 0, 0, 0.268], ["Cl", "8h", 0.2292, 0.2292, 0]], "relaxed_in": "r²SCAN+rVV10", "starting_structure": "a calculated one from the Alexandria database"}, "values": {"magnetic_order": "antiferromagnetic", "kind_of_order_is_decided_in_this_method": true, "net_moment_μB_per_formula_unit": 0.0, "site_moments_μB": {"Cu": [0.56, -0.56], "Cl2": [0.07, -0.07]}, "list_of_orders": [{"order": "the ground state's order (spins opposed in all of the Cu–Cu pairs at 7.11 Å and half at 7.31 Å)", "energy_meV_per_magnetic_atom": -4.3}, {"order": "spins opposed in half of the Cu–Cu pairs at 7.11 Å and half at 7.31 Å", "energy_meV_per_magnetic_atom": -3.3}, {"order": "parallel spins", "energy_meV_per_magnetic_atom": 0}, {"order": "spins opposed in none of the Cu–Cu pairs at 7.11 Å and all at 7.31 Å", "energy_meV_per_magnetic_atom": 5.9}]}, "ground_state": {"method": "r²SCAN+rVV10", "program": "dft", "energy_above_hull_meV_per_atom": 15}, "notes_on_the_results": {"notes": ["By their coarse meshes of k-points, the list's energies can be several meV off.", "Spins are opposed in all of the Cu–Cu pairs at 7.11 Å and in half at 7.31 Å. The spins form alternating (110) layers, 5.0 Å apart. With its spins parallel, the net moment is 1.00 μB per formula unit, which counts the spin outside the spheres too.", "This is the lowest state found from five collinear starts. The list's distances and energies, per Cu, are from rougher runs with fewer k-points, on the structure relaxed from parallel spins. With the full k-points, and relaxed only where that promised a gain, this state lies 4.2 meV per Cu below parallel spins. Relaxing this order promised next to no gain, so its structure is the one to which the parallel start relaxed. The list leaves out the state without moments, which lies at +234."]}}